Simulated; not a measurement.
{"formula": "BaPdTlPb", "space_group": "Cmc2_1", "property": "Bader charges", "method": {"name": "r²SCAN, with Bader's analysis of the density", "program": "our DFT code", "known_error": "In our tests on over 100 crystals, our DFT code's and VASP's mean charges of an element differed by 0.01 e in the median, and by about 0.3 e at most, in perchlorates, where our DFT code's match a calculation with all the electrons."}, "notes": ["A Bader charge is not an oxidation state: in a salt it's usually smaller, and in an alloy it also counts how the atoms share the space.", "Our own script averages the atoms' charges, and gives any maximum of the density on a bond between two like atoms of a non-metal or metalloid to those atoms.", "Electrons between the atoms, as in an electride, count as an atom's unless the density has a maximum there.", "The values leave out spin–orbit coupling."], "values": {"mean_charges_e": {"Ba": 1.26, "Pd": -0.7, "Tl": -0.27, "Pb": -0.28}, "mean_basin_volumes_Å3": {"Ba": 28.8, "Pd": 23.6, "Tl": 30.5, "Pb": 32.0}}, "structure": {"cell": {"a": 4.591, "b": 12.202, "c": 8.201}, "sites": [["Ba", "4a", 0, 0.0549, 0], ["Pd", "4a", 0, 0.2194, 0.4956], ["Tl", "4a", 0, 0.3466, 0.1954], ["Pb", "4a", 0, 0.3377, 0.8004]], "relaxed_in": "r²SCAN", "starting_structure": "a calculated one from the Open Quantum Materials Database"}, "ground_state": {"method": "r²SCAN", "program": "our DFT code", "energy_above_hull_meV_per_atom": 0, "magnetic_order": "none"}, "run_times": {"this_property": ["Our DFT code, r²SCAN single point with Bader charges (8 atoms, 384 k-points): 37 s on 4 vCPUs (AMD EPYC)."]}}